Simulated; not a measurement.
{"compound": "Nb(C2H6Se)Cl5", "formula": "C2H6Cl5NbSe", "g_per_mol": 379.2, "ligands_with_charges_guessed_from_their_bond_lengths": {"C2H6Se": "C[Se]C, bound by 1 Se", "Cl": "[Cl-], bound by 1 Cl"}, "crystal": "The start is a measured structure (at 120 K, Jura et al., 2010, doi:10.1039/b916336k; COD 7024384). As it's used here, it's in Cmc2_1 and is made of molecules, with 2 C2H6Cl5NbSe in a primitive cell.", "method": "Plane-wave PAW DFT in VASP 6.6.1, at 520 eV, without spin–orbit coupling. rev-vdW-DF2 relaxed the crystal, with its cell and in its starting symmetry unless a mode at Γ proved clearly unstable, and the free molecule. r²SCAN-D4, r²SCAN+rVV10 and, in all but the dearest crystals, PBE0-D4 are single points on those structures. The compound is taken to stay this crystal and to evaporate whole: melting, other crystal forms, the loss of a ligand and decomposition weren't calculated, so a value doesn't show that it can be sublimed. Each molecule is in a cube that keeps it over 9 Å from its images, with a dipole correction. The crystal's k-mesh is 2×2×2 for its energies, in a primitive cell of 7.2×7.2×10.8 Å. PBE0's exact exchange is cut off at 7 Å in both phases. No larger or smaller molecule was tried in the vapour. Every method shares rev-vdW-DF2's harmonic vibrations. The crystal has no thermal expansion or disorder, which overstates the entropy of sublimation and the pressure. The gas is ideal, with one conformer and any mirror image. Above its melting point the real pressure is the liquid's, which is lower. The vibrations come from finite differences, of 0.015 Å in the gas and 0.015 Å in the crystal, in a cell of 90 atoms at one k-point, with Phonopy and no dipole–dipole correction. Imaginary modes count as real, and none as under 8 cm⁻¹. By our own approximation, each group that can turn has a weak further spring, so that its entropy tends to a free rotor's and doesn't grow without limit.", "known_errors": ["In a check against measurements, rev-vdW-DF2 met our marks for enthalpies and temperatures, but missed our mark for changes between like compounds. They're mostly halides, carbonyls, cyclopentadienyls and β-diketonates, with no amide or alkoxide. Some vibrations, single points and gases' shapes were redone after its first scores.", "On 69 measured crystals the enthalpy's mean error was 13% in rev-vdW-DF2, 13% in r²SCAN-D4, 19% in r²SCAN+rVV10 and 11% in PBE0-D4, with biases of +8%, +3%, +17% and +3%. Part of that is the measurements', as two of one compound differ by 13% on average, in the 39 that have several. In rev-vdW-DF2 the change between 92 like pairs was off by 14 kJ/mol (81% of its mean size), with the right sign in 40 of the 53 changes of 10 kJ/mol or more.", "On 29, the kelvins at which a measured pressure is reached were off by 8%, 12%, 8% and 12%, in that order of methods, and the pressures by a mean 1.0, 1.6, 1.0 and 1.7 powers of ten. For the 16 metal-organics, hypothetical packings included, log10 of the calculated pressure over the measured one averaged +1.2, +1.9, +0.1 and +2.4, and 9 M(acac)3's entropies of sublimation were 12 to 20% too high, which r²SCAN+rVV10's high enthalpies offset.", "Hypothetical packings were off by 24% in 25 enthalpies and 15% in 6 temperatures, in rev-vdW-DF2. The worst temperature, ZrBr4's, was off by -44%.", "A second DFT program, our DFT code, repeated 44 early crystals' static energies on the same structures. It differed by a mean 1.5% in r²SCAN+rVV10, but was always lower in rev-vdW-DF2: by 4 to 7% for compounds with carbon, and by up to 18% for halides.", "In small crystals, 680 eV (six tested) or finer grids (five) moved the static energies by 0.6% at most. Another 3 Å on the least vacuum and the mesh's least repeat (eleven) moved them by up to 0.3%, or 2% in SbI3. A larger cell for the vibrations moved six crystals' entropies by up to 1.6%, and their lowest optical modes by up to 7%, but in 39 whose first cell had forces of over 0.04 eV/Å it moved the entropy by up to 6%, and in 17 of those a low mode by 10 to 58%. ", "For a random 30 early molecules of over 35 atoms, a longer search of the gas's shapes, from another seed, gained at most 0.6 kJ/mol (0.3% of the static energy). "], "spin": {"net_unpaired_electrons": "0", "about": "No other spin of the crystal's own molecule was calculated."}, "sublimation": [{"change": "Nb(C2H6Se)Cl5, crystal → Nb(C2H6Se)Cl5, gas", "static_energy_kJ_per_mol": {"rev-vdW-DF2": 101.2, "r²SCAN-D4": 85.9, "r²SCAN+rVV10": 100.7, "PBE0-D4": 91.2, "range": "15.3 kJ/mol, 16% of their mean size"}, "enthalpy_at_298_K_kJ_per_mol": {"rev-vdW-DF2": 96.5, "r²SCAN-D4": 81.2, "r²SCAN+rVV10": 96.0, "PBE0-D4": 86.5, "range": "15.3 kJ/mol, 17% of their mean size"}, "entropy_at_298_K_and_1_bar_J_per_mol_K": 198, "zero_point_change_kJ_per_mol": -1.8}], "vapour_pressure_over_the_crystal": {"°C": [25, 50, 100, 150], "log10_Pa": {"r²SCAN-D4": [1.1, 2.2, 3.9, 5.2], "r²SCAN+rVV10": [-1.5, -0.2, 1.9], "PBE0-D4": [0.2, 1.3, 3.2, 4.6]}, "K_at_which_it_is_133_Pa_(1_Torr)": {"rev-vdW-DF2": 383, "r²SCAN-D4": 322, "r²SCAN+rVV10": 381, "PBE0-D4": 343, "range": "61 K, 17% of their mean size"}}, "parts_of_the_first_static_energy_kJ_per_mol": {"parting_the_rigid_molecules_in_rev-vdW-DF2": 103.5, "their_relaxing_in_the_gas_in_rev-vdW-DF2": -2.3, "the_D4_term_of_r²SCAN-D4": 48.7, "the_D4_term_of_PBE0-D4": 92.7}, "in_rev-vdW-DF2": {"mean_bonds_Å": {"measured": {"Nb–Cl": 2.316, "Nb–Se": 2.816}, "relaxed_crystal": {"Nb–Cl": 2.333, "Nb–Se": 2.856}, "gas": {"Nb–Cl": 2.329, "Nb–Se": 2.881}}, "crystal": {"density_g_per_cm3": 2.442, "short_contacts_between_molecules_Å": {"Cl···H": 2.76, "Cl···Cl": 3.39, "Cl···C": 3.76}, "lowest_optical_modes_at_Γ_cm-1": "10 16 37 38 38 51 53 56 57 70 74 78", "space_group": "Cmc2_1", "hall_symbol": "C 2c -2", "cell_Å_and_degrees": [8.063, 11.862, 10.783, 90.0, 90.0, 90.0], "fractional_sites": "Nb 0.5000 0.7961 0.7373; Se 0.5000 0.5640 0.8078; Cl 0.5000 0.9852 0.6856; Cl 0.5000 0.7235 0.5346; Cl 0.5000 0.8245 0.9516; Cl 0.7131 0.2702 0.7406; C 0.8203 0.0537 0.9307; H 0.8395 0.1198 0.0006; H 0.8263 0.9690 0.9714; H 0.7030 0.0662 0.8814"}, "gas": {"Nb(C2H6Se)Cl5": {"search": "The learned potential OrbMol-v2 relaxed 16 shaken starts, with any groups turned, and no other isomer tried. DFT relaxed the shape that it has in the crystal's start, and the potential's lowest. They ended within 0.3 kJ/mol.", "ligand_atoms_at_bonding_distance": "Nb has 5 Cl and 1 Se", "dipole_D": 4.66, "symmetry_within_0.3_Å": {"symmetry_number": 1}, "lowest_modes_cm-1": "35 65 75 87 120 124 133 140 144 158 163 165", "structure_Å": "Nb 0.540 -0.287 -0.496; Se -1.689 0.578 1.111; Cl 2.318 -0.965 -1.762; Cl 1.766 0.996 1.042; Cl -1.181 -1.358 -1.650; Cl 0.523 -2.050 1.042; Cl 0.018 1.673 -1.662; C -1.465 2.523 1.258; C -1.148 0.184 2.957; H -1.742 2.953 0.291; H -0.416 2.743 1.493; H -2.139 2.877 2.047; H -0.116 0.523 3.105; H -1.844 0.703 3.626; H -1.220 -0.900 3.089"}}}, "run_times": ["r²SCAN single point on a molecule, to choose its spin, in VASP (15 atoms): 69 s on 16 vCPUs (AMD EPYC).", "rev-vdW-DF2 relaxation of a crystal and its cell in VASP (30 atoms): 162 s on 16 vCPUs (AMD EPYC).", "rev-vdW-DF2 force constants of a crystal by finite differences in VASP (90 atoms): 2,483 s on 16 vCPUs (AMD EPYC).", "phonons and free energies from the force constants, in Phonopy (30 atoms): 3 s on 4 vCPUs (AMD EPYC).", "single points on a crystal, up to r²SCAN+rVV10, in VASP (30 atoms): 94 s on 16 vCPUs (AMD EPYC).", "single points on a crystal, up to PBE0, in VASP (30 atoms): 383 s on 16 vCPUs (AMD EPYC).", "rev-vdW-DF2 single point on a molecule in its crystal's shape, in VASP (15 atoms): 103 s on 16 vCPUs (AMD EPYC).", "a search of a molecule's shapes, with the learned potential OrbMol-v2 (15 atoms): 25 s on 8 vCPUs (AMD EPYC).", "rev-vdW-DF2 relaxation of a molecule in VASP, 2 runs (15 atoms): 400 to 414 s each on 16 vCPUs (AMD EPYC).", "rev-vdW-DF2 force constants of a molecule by finite differences in VASP (15 atoms): 1,742 s on 16 vCPUs (AMD EPYC).", "single points on a molecule, up to r²SCAN+rVV10, in VASP (15 atoms): 179 s on 16 vCPUs (AMD EPYC).", "single points on a molecule, up to PBE0, in VASP (15 atoms): 114 s on 16 vCPUs (AMD EPYC)."]}